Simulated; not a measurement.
{"formula": "K7CaLu2B15O30", "space_group": "R32", "property": "Bader charges", "method": {"name": "r²SCAN, with Bader's analysis of the density", "program": "our DFT code", "known_error": "In our tests on over 100 crystals, our DFT code's and VASP's mean charges of an element differed by 0.01 e in the median, and by about 0.3 e at most, in perchlorates, where our DFT code's match a calculation with all the electrons."}, "notes": ["Sites are numbered by element in the order of the structure's list, and are given only where an element's atoms differ by 0.05 e or more.", "A Bader charge is not an oxidation state: in a salt it's usually smaller, and in an alloy it also counts how the atoms share the space.", "Our own script averages the atoms' charges, and gives any maximum of the density on a bond between two like atoms of a non-metal or metalloid to those atoms.", "The remaining notes are on the crystal's structure and ground state.", "The gap in r²SCAN is typically 20 to 30% too narrow, by our tests."], "values": {"mean_charges_e": {"K": 0.89, "Ca": 1.65, "Lu": 2.29, "B": 2.42, "O": -1.62}, "charges_of_unlike_sites_e": {"O1": -1.64, "O2": -1.65, "O3": -1.64, "O4": -1.59, "O5": -1.58}, "mean_basin_volumes_Å3": {"K": 20.5, "Ca": 12.6, "Lu": 12.2, "B": 1.6, "O": 17.2}}, "structure": {"cell": {"a": 13.16, "c": 14.889}, "sites": [["K", "3a", 0, 0, 0], ["K", "9d", 0.4896, 0, 0], ["K", "9e", 0.4627, 0, 0.5], ["Ca", "3b", 0, 0, 0.5], ["Lu", "6c", 0, 0, 0.2796], ["B", "9d", 0.7493, 0, 0], ["B", "18f", 0.0806, 0.5541, 0.2754], ["B", "18f", 0.0958, 0.8699, 0.1384], ["O", "18f", 0.0026, 0.8164, 0.08], ["O", "18f", 0.0074, 0.484, 0.2055], ["O", "18f", 0.0343, 0.5964, 0.3386], ["O", "18f", 0.0522, 0.142, 0.6139], ["O", "18f", 0.0582, 0.1602, 0.2041]], "relaxed_in": "r²SCAN", "starting_structure": "a measured one from the Crystallography Open Database"}, "ground_state": {"method": "r²SCAN", "program": "our DFT code", "energy_above_hull_meV_per_atom": 0, "magnetic_order": "none"}, "notes_on_the_results": {"notes": ["The basins leave out 3% of the cell, where the density is under 0.001 electrons per bohr³."]}, "run_times": {"this_property": ["Our DFT code, r²SCAN single point with Bader charges (55 atoms, 54 k-points): 63 s on 16 vCPUs (AMD EPYC)."]}}